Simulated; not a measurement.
{"formula": "Ag2MgInSe4", "space_group": "I-4", "property": "orbital make-up of the electronic states", "method": {"name": "r²SCAN+rVV10, with Löwdin's projections of the states", "program": "our DFT code", "known_error": "In our tests on 61 crystals, our DFT code and VASP agreed within 0.05 eV on a centre and 1 point on a share nine times in ten, but another choice of orbitals often changes a share by 10 to 60% of itself, and typically moves a centre by 0.1 eV, or by 0.3 for an early metal's d and 0.7 for a metal's p."}, "notes": ["Our DFT code projects the states on free atoms' orbitals, made orthogonal by Löwdin's method, and our own script averages over energy, so counts and shares are approximate.", "A shell's centre is the mean energy of the middle 80% of its filled states, over all its element's atoms, and its marks are the means around their 10% and 90% points. Its count includes its share of the bonds, so a formally empty shell has one too.", "Energies are from the Fermi level, and states are counted down to −12 eV, or −17 for In 5s, In 5p and Se 4p. A shell may have gaps between its marks, so its centre is a mean and needn't be a level. Weight in a distant band can pull a mark far out, and the centre too.", "Densities of states are of both spins, and are converged to about 5%, except beside narrow peaks and in dips. Those at the Fermi level are averaged over about 0.1 eV, so beside a steep edge they take in its tail.", "The rest of the states lies in shells that aren't named, such as most elements' outer s, or in no orbital, as between the atoms. Most metals' empty p shells aren't projected on, so their neighbours' counts and shares take in part of that weight.", "These states are calculated without spin–orbit coupling, which would split In 5p and Se 4p."], "values": {"filled_shells": {"Ag 4d": {"electrons_per_atom": 9.7, "centre_eV": -3.3, "lower_mark_eV": -4.2, "upper_mark_eV": -1.2}, "In 5s": {"electrons_per_atom": 1.0, "centre_eV": -6.13, "lower_mark_eV": -12.9, "upper_mark_eV": -3.3}, "In 5p": {"electrons_per_atom": 1.6, "centre_eV": null, "lower_mark_eV": null, "upper_mark_eV": -1.3}, "Se 4p": {"electrons_per_atom": 4.8, "centre_eV": -2.34, "lower_mark_eV": -4.4, "upper_mark_eV": -0.4}}, "states_at_the_fermi_level_per_eV_per_atom": 0.78, "mean_states_per_eV_per_atom_in_ranges_from_the_fermi_level": {"−1.5 to 0 eV": 0.83, "−0.3 to 0 eV": 0.88, "0 to 0.3 eV": 0.41, "0 to 1.5 eV": 0.085}, "shares_at_the_fermi_level_percent": {"Se 4p": 73, "Ag 4d": 22, "In 5p": 1, "the rest": 3}, "states_at_the_fermi_level_per_eV_per_atom_of_its_element": {"Ag 4d": 0.7, "In 5s": 0.01, "In 5p": 0.057, "Se 4p": 1.15}}, "structure": {"cell": {"a": 6.064, "c": 11.62}, "sites": [["Ag", "2a", 0, 0, 0], ["Ag", "2c", 0, 0.5, 0.25], ["Mg", "2b", 0, 0, 0.5], ["In", "2d", 0, 0.5, 0.75], ["Se", "8g", 0.2462, 0.2485, 0.6235]], "relaxed_in": "r²SCAN+rVV10", "starting_structure": "a calculated one from the Alexandria database"}, "ground_state": {"method": "r²SCAN+rVV10", "program": "our DFT code", "energy_above_hull_meV_per_atom": 92, "magnetic_order": "none"}, "notes_on_the_results": {"notes": ["Part of In 5p lies far down, among the s bands, which pull its lower mark down to −12.4 eV, and can pull its centre too, which comes out at −5.25 eV, so neither is given as a value.", "Within 1.5 eV of the Fermi level the density of states, per eV and atom and averaged over about 0.1 eV, is highest (1.02) at −1.05 eV. It stays above half of that from −2.53 to +0.13 eV, which reaches beyond those 1.5 eV. Unaveraged, it is under 0.002, as in a gap or a very light band, from about +0.43 to +1.63 eV."]}, "run_times": {"this_property": ["Our DFT code, r²SCAN+rVV10 single point with density of states (8 atoms, 7×7×7 k-mesh, 12×12×12 k-mesh for the density of states): 33 s on 16 vCPUs (AMD EPYC)."]}}